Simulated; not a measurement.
{"formula": "Lu3Al5O12", "space_group": "Ia-3d", "property": "effective masses", "method": {"name": "r²SCAN without spin–orbit coupling or phonons, as the bare bands' conductivity masses, averaged over each edge's carriers at 300 K", "program": "The DFT code and BoltzTraP2 26.3.1", "known_error": "We have no test on bands as narrow as its holes', whose masses depend strongly on the functional, and whose real carriers often hop as small polarons, while in our tests the electrons' masses of 12 semiconductors were 8% off HSE06's."}, "notes": ["The distance to the next band is the least at one k-point, among the states within 0.1 eV of the edge.", "r²SCAN puts lutetium's filled 4f level too high, so it may form the valence top here or mix into it, where a real crystal's doesn't.", "The remaining notes are on the crystal's structure and ground state.", "The gap in r²SCAN is typically 20 to 30% too narrow, by our tests."], "values": {"electron_mass_mₑ": 1.0, "electron_density_of_states_mass_mₑ": 1.0, "effective_density_of_conduction_states_at_300_K_per_cm3": 2.5e+19, "conduction_bottom_at": "Γ", "distance_to_the_next_conduction_band_eV": 0.27, "hole_mass_mₑ": 5.1, "hole_density_of_states_mass_mₑ": 7.4, "effective_density_of_valence_states_at_300_K_per_cm3": 5e+20, "valence_top_at": "H", "distance_to_the_next_valence_band_eV": 0.0}, "structure": {"cell": {"a": 11.898}, "sites": [["Lu", "24c", 0.125, 0, 0.25], ["Al", "16a", 0, 0, 0], ["Al", "24d", 0.375, 0, 0.25], ["O", "96h", 0.0298, 0.0522, 0.6495]], "relaxed_in": "r²SCAN", "starting_structure": "a calculated one from the Materials Project"}, "ground_state": {"method": "r²SCAN", "program": "dft", "energy_above_hull_meV_per_atom": 0, "magnetic_order": "none"}, "notes_on_the_results": {"notes": ["Two bands meet at the valence top."]}, "run_times": {"this_property": ["r²SCAN single point with band energies, 8 runs (80 atoms, 3×3×3 k-mesh): from 17 s (bands at 8 k-points) to 2.4 min (bands at 160 k-points) on 16 vCPUs (AMD EPYC), summing to 11 min.", "BoltzTraP2, band interpolation and Boltzmann transport (80 atoms, 22 bands, 76 irreducible k-points): 4 s on 4 vCPUs (AMD EPYC).", "Together these used 3.0 vCPU-hours."]}}